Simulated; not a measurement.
{"formula": "Zr2CrPt", "space_group": "P4/mmm", "property": "electric field gradients and quadrupole couplings", "method": {"name": "r²SCAN", "program": "dft", "known_error": "These runs use the DFT code's usual PAW data, as the ground state did."}, "notes": ["The gradients are for atoms at rest. Vzz is the tensor's principal value of largest size. A coupling is the size of eQVzz/h, for the isotope's tabulated quadrupole moment Q (Stone, IAEA, INDC(NDS)-0833, 2021).", "Spin–orbit coupling is left out, which can move the gradients at and beside Pt. In our tests it moved some heavy elements' by next to nothing, and Bi's in Bi₂Se₃ by over half.", "We haven't compared a gradient at Pt with measurement, so the known error doesn't cover it.", "The gradients are those of the magnetic state, whose order, uneven filling of the orbitals or slight distortion can give a site a gradient or an asymmetry that the structure's symmetry forbids. Where it makes a site's atoms differ, the largest is given. An NQR line leaves out the hyperfine field of that order, which would split it.", "The remaining notes are on the crystal's structure and ground state.", "r²SCAN puts the magnetic metals Cr, Fe and Co too low in energy beside many of their compounds, so one that has been made can seem unstable, most of all where that element is among its competing phases.", "r²SCAN can give a metal moments that are too large, or that the real one lacks, and can choose the wrong order."], "caution": "Some of these results are doubtful; see the notes after them.", "structure": {"cell": {"a": 3.316, "c": 6.481}, "sites": [["Zr", "2g", 0, 0, 0.2425], ["Cr", "1c", 0.5, 0.5, 0], ["Pt", "1d", 0.5, 0.5, 0.5]], "relaxed_in": "r²SCAN", "starting_structure": "a guess, made by putting other elements into a known structure and scaling its cell"}, "values": {"sites": {"Zr": {"Vzz_1e21_V_per_m2": 1.32, "asymmetry": 0.0, "isotope": "91Zr", "quadrupole_coupling_size_MHz": 5.6, "highest_NQR_line_MHz": 1.68}, "Cr": {"Vzz_1e21_V_per_m2": 3.2, "asymmetry": 0.0, "isotope": "53Cr", "quadrupole_coupling_size_MHz": 11.6, "highest_NQR_line_MHz": 5.8}, "Pt": {"Vzz_1e21_V_per_m2": -23.1, "asymmetry": 0.0, "Vzz_axis": "along c"}}}, "ground_state": {"method": "r²SCAN", "program": "dft", "energy_above_hull_meV_per_atom": 172, "magnetic_order": "ferromagnetic", "kind_of_order_is_decided_in_this_method": false}, "notes_on_the_results": {"notes": ["By Löwdin's projections in the DFT code, Pt's d orbitals hold 8.94 electrons, and dxy + dx²−y² − (dxz + dyz)/2 − dz² is +0.06, with z along the axis of Vzz. These counts move charge from anions to cations, so they compare only between sites with like neighbours, and to about 0.03 electron. A positive imbalance makes Vzz more positive, but uneven p orbitals, which aren't counted, often outweigh it.", "The gradient at Pt is what is left of large parts that cancel.", "At Zr and Cr, a coarser mesh of k-points may change the gradient by up to a quarter, or by 0.04 × 10²¹ V/m² where it is small.", "The remaining notes are on the crystal's structure and ground state.", "The magnetic order is undecided, since the lowest states are too close to rank with confidence."]}, "run_times": {"this_property": ["r²SCAN single point with electric field gradients (4 atoms, 13,824 k-points, spin-polarised): 1.7 min on 16 vCPUs (Intel Xeon).", "r²SCAN single point with electric field gradients on a coarser k-mesh as a check (4 atoms, 5,408 k-points, spin-polarised): 3.2 min on 4 vCPUs (Intel Xeon).", "r²SCAN single point (4 atoms, 3,136 k-points, spin-polarised): 1.8 min on 4 vCPUs (Intel Xeon).", "Together these used 47 vCPU-minutes."]}}